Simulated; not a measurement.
{"formula": "CrRu3", "space_group": "Imm2", "property": "Bader charges", "method": {"name": "r²SCAN, with Bader's analysis of the density", "program": "our DFT code", "known_error": "In our tests on over 100 crystals, our DFT code's and VASP's mean charges of an element differed by 0.01 e in the median, and by about 0.3 e at most, in perchlorates, where our DFT code's match a calculation with all the electrons."}, "notes": ["A Bader charge is not an oxidation state: in a salt it's usually smaller, and in an alloy it also counts how the atoms share the space.", "Our own script averages the atoms' charges, and gives any maximum of the density on a bond between two like atoms of a non-metal or metalloid to those atoms.", "Electrons between the atoms, as in an electride, count as an atom's unless the density has a maximum there.", "The remaining notes are on the crystal's structure and ground state.", "r²SCAN puts the magnetic metals Cr, Fe and Co too low in energy beside many of their compounds, so one that has been made can seem unstable, most of all where that element is among its competing phases.", "r²SCAN can give a metal moments that are too large, or that the real one lacks, and can choose the wrong order."], "caution": "The crystal's structure or ground state is in some doubt; see the notes after the results.", "values": {"mean_charges_e": {"Cr": 0.81, "Ru": -0.27}, "mean_basin_volumes_Å3": {"Cr": 9.9, "Ru": 14.5}}, "structure": {"cell": {"a": 2.692, "b": 8.535, "c": 4.657}, "sites": [["Cr", "2a", 0, 0, 0], ["Ru", "2b", 0, 0.5, 0.0025], ["Ru", "4d", 0, 0.2486, 0.6722]], "relaxed_in": "r²SCAN", "starting_structure": "a calculated one from the Alexandria database"}, "ground_state": {"method": "r²SCAN", "program": "our DFT code", "energy_above_hull_meV_per_atom": 39, "magnetic_order": "antiferromagnetic"}, "notes_on_the_results": {"notes": ["The remaining notes are on the crystal's structure and ground state.", "In its magnetic order, a distortion strains the crystal by up to 0.4% and shifts atoms by up to 0.04 Å, which is averaged out in the structure that is given."]}, "run_times": {"this_property": ["Our DFT code, r²SCAN single point with Bader charges (8 atoms, 900 k-points, spin-polarised): 56 s on 16 vCPUs (AMD EPYC)."]}}